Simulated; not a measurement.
{"formula": "CsAgMoBr6", "space_group": "C2", "property": "magnetic ground state among collinear orders", "method": {"name": "r²SCAN+U+rVV10 (U = 2.7 eV on Mo)", "program": "dft", "known_error": "On oxides and halides with a U in our tests, it told rightly whether a magnet has a net moment or is an antiferromagnet in 158 of 184, missed measured ordered moments by 0.3 μB on average, and gave an order to 10 of 11 that really have none. Its competing phases and elements may have used any of our builds. Put on one zero, their energies agreed within 0.13 meV per atom in nine of ten, but about one magnetic run in fifty ended in another state."}, "notes": ["The moments are spins alone, and a site's is that within a sphere whose radius is about 0.4 of its atom's shortest bond. That holds only a third to three quarters of a 4d or 5d ion's spin.", "A label such as Br1 counts that element's sites, in the structure's order."], "caution": "Some of these results are doubtful; see the notes after them.", "values": {"magnetic_order": "antiferromagnetic", "kind_of_order_is_decided_in_this_method": true, "net_moment_μB_per_formula_unit": 0.0, "site_moments_μB": {"Ag": [0.3, -0.3], "Mo": [2.25, -2.25], "Br1": [0.11, -0.11], "Br3": [0.13, -0.13]}, "list_of_orders_from_another_structure_or_filling": [{"order": "parallel spins on Mo with Ag opposed", "energy_meV_per_magnetic_atom": 0}, {"order": "spins opposed in none of the Mo–Mo pairs at 6.86 Å and all at 8.16 Å", "energy_meV_per_magnetic_atom": 2.9}, {"order": "spins opposed in 1/3 of the Mo–Mo pairs at 6.86 Å and none at 8.16 Å", "energy_meV_per_magnetic_atom": 17.2}, {"order": "the ground state's order (spins opposed in 2/3 of the Mo–Mo pairs at 6.86 Å and all at 8.16 Å)", "energy_meV_per_magnetic_atom": 28}]}, "structure": {"cell": {"a": 7.062, "b": 11.503, "c": 8.166, "beta": 92.35}, "sites": [["Cs", "2a", 0, 0, 0], ["Ag", "2b", 0, 0.6869, 0.5], ["Mo", "2b", 0, 0.3497, 0.5], ["Br", "4c", 0.1366, 0.5193, 0.689], ["Br", "4c", 0.157, 0.2039, 0.7052], ["Br", "4c", 0.1914, 0.8473, 0.6662]], "relaxed_in": "r²SCAN+U+rVV10 (U = 2.7 eV on Mo)", "starting_structure": "a calculated one from the Alexandria database"}, "ground_state": {"method": "r²SCAN+U+rVV10", "program": "dft", "energy_above_hull_meV_per_atom": 91}, "notes_on_the_results": {"notes": ["By their coarse meshes of k-points, the list's energies can be several meV off.", "The runs in the list of orders had another structure, spin state or filling of the orbitals than the ground state, so their energies don't measure the coupling of its spins.", "The crystal's relaxation began in space group P312 with 9 atoms in the primitive cell, and didn't keep that symmetry.", "Spins are opposed in all of the Mo–Mo pairs at 6.75 Å and in none at 7.06 Å.", "This is the lowest state found from eight collinear starts. The list's distances and energies, per Mo, are from rougher runs with fewer k-points, on the structure to which parallel spins first relaxed. With the two compared states relaxed and with the full k-points, this state lies 7.4 meV per Mo below the state whose large Mo spins are parallel. The list leaves out further states, from +30 up.", "This order ends lower than in the list, after a relaxation that strains the crystal by up to 4.0% and shifts atoms by up to 0.23 Å.", "Parallel spins gain 101 meV per Mo on leaving the crystal's symmetry, under which the electrons share a degenerate level's orbitals equally. That comes from filling some of those orbitals rather than others, together with the distortion, and mostly from the filling if the atoms hardly move. The comparison of the orders allows for it.", "The electrons with a U may settle in several states, and this is the lowest that a search found in this cell.", "The gap in r²SCAN+U+rVV10 may be too narrow, but a U on Mo or W can also open a gap in a crystal that is really a metal."]}}